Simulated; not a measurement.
{"series": "Co on Sc's site in different crystals", "what_changes": "the host, in order of its band gap", "about": "These values are gathered from the members' own records, and the series may have further members that aren't given here. A pair of members is compared in the methods that have both. The methods disagree on it if two put it in opposite orders, each by more than any stated margin, and it's otherwise too close to tell if one is within that margin. Signs are counted likewise. A percentage is null where the mean size is within the margin. Agreement between methods doesn't show that they're right.", "quantities": [{"quantity": "the donor level, at which it stops being positive, in eV below the conduction-band bottom", "methods_and_checks": ["Each member is one guest atom in a supercell at one k-point, corrected for the cell's size, and usually by a larger cell in r²SCAN, which in narrow gaps has four. With VASP its structures were searched for in PBEsol and relaxed in r²SCAN, with rVV10 where that is named. The hybrids HSE06 and DD-RSH-CAM, in our DFT code, start mainly from those and from each other's, and r²SCAN's levels are set against HSE06's band edges, so the three aren't independent. Spin–orbit coupling is left out. Where an element has several sites, members may be on different ones. A value that isn't settled is left out, and the members' own records have further doubts. On 104 measured levels r²SCAN was 14% of the gap off on average, which passed our mark. It missed on 3d metals on a site and in Ge. On 105 measured levels HSE06 was 13% of the gap off on average, which passed our mark. It missed on 3d metals on a site, on interstitials and in Ge. On 98 measured levels DD-RSH-CAM was 16% of the gap off on average, which passed our mark. It missed on 3d metals on a site, on interstitials, in Ge, on single acceptors, on interstitial hydrogen and on 3d metals. The tests of the method as it's run here weren't blind: the calculation, and our rules for which values count, were refined after results on those cases had been seen, though nothing was fitted to them. In earlier blind tests against measurement, all three passed our mark on hydrogen and missed it on single donors, and r²SCAN passed it on 3d metals and missed it on single acceptors. A level in the gap is never negative, so the tally of signs says nothing here."], "members": [{"member": "Sc2O3 (Ia-3)", "r²SCAN": 4.13, "HSE06": 4.67, "DD-RSH-CAM": 5.91}, {"member": "ScAl7N8 (Cm)", "r²SCAN": 3.94, "HSE06": 4.52, "DD-RSH-CAM": 5.25}], "agreement": {"margin": 0.05, "all methods": {"on_each_member's_sign": {"agree": 2, "disagree": 0}, "on_each_pair's_order": {"agree": 1, "disagree": 0}}, "HSE06 against r²SCAN": {"on_each_member's_sign": {"agree": 2, "disagree": 0}, "on_each_pair's_order": {"agree": 1, "disagree": 0}, "mean_difference": 0.56, "mean_absolute_difference_as_percent_of_the_mean_size": 13.9, "mean_absolute_difference_in_changes_between_members_as_percent_of_their_mean_size": 21.1}, "DD-RSH-CAM against r²SCAN": {"on_each_member's_sign": {"agree": 2, "disagree": 0}, "on_each_pair's_order": {"agree": 1, "disagree": 0}, "mean_difference": 1.55, "mean_absolute_difference_as_percent_of_the_mean_size": 38.3, "mean_absolute_difference_in_changes_between_members_as_percent_of_their_mean_size": 247.4}}}, {"quantity": "the acceptor level, at which it turns negative, in eV above the valence-band top", "methods_and_checks": ["Each member is one guest atom in a supercell at one k-point, corrected for the cell's size, and usually by a larger cell in r²SCAN, which in narrow gaps has four. With VASP its structures were searched for in PBEsol and relaxed in r²SCAN, with rVV10 where that is named. The hybrids HSE06 and DD-RSH-CAM, in our DFT code, start mainly from those and from each other's, and r²SCAN's levels are set against HSE06's band edges, so the three aren't independent. Spin–orbit coupling is left out. Where an element has several sites, members may be on different ones. A value that isn't settled is left out, and the members' own records have further doubts. On 104 measured levels r²SCAN was 14% of the gap off on average, which passed our mark. It missed on 3d metals on a site and in Ge. On 105 measured levels HSE06 was 13% of the gap off on average, which passed our mark. It missed on 3d metals on a site, on interstitials and in Ge. On 98 measured levels DD-RSH-CAM was 16% of the gap off on average, which passed our mark. It missed on 3d metals on a site, on interstitials, in Ge, on single acceptors, on interstitial hydrogen and on 3d metals. The tests of the method as it's run here weren't blind: the calculation, and our rules for which values count, were refined after results on those cases had been seen, though nothing was fitted to them. In earlier blind tests against measurement, all three passed our mark on hydrogen and missed it on single donors, and r²SCAN passed it on 3d metals and missed it on single acceptors. A level in the gap is never negative, so the tally of signs says nothing here."], "members": [{"member": "Sc2O3 (Ia-3)", "r²SCAN": 2.63, "HSE06": 2.14, "DD-RSH-CAM": 2.97}, {"member": "ScAl7N8 (Cm)", "r²SCAN": 2.69, "HSE06": 2.33, "DD-RSH-CAM": 2.7}], "agreement": {"margin": 0.05, "all methods": {"on_each_member's_sign": {"agree": 2, "disagree": 0}, "on_each_pair's_order": {"agree": 0, "disagree": 1}}, "HSE06 against r²SCAN": {"on_each_member's_sign": {"agree": 2, "disagree": 0}, "on_each_pair's_order": {"agree": 1, "disagree": 0}, "mean_difference": -0.425, "mean_absolute_difference_as_percent_of_the_mean_size": 16.0, "mean_absolute_difference_in_changes_between_members_as_percent_of_their_mean_size": 216.7}, "DD-RSH-CAM against r²SCAN": {"on_each_member's_sign": {"agree": 2, "disagree": 0}, "on_each_pair's_order": {"agree": 0, "disagree": 1}, "mean_difference": 0.175, "mean_absolute_difference_as_percent_of_the_mean_size": 6.6, "mean_absolute_difference_in_changes_between_members_as_percent_of_their_mean_size": 550.0}}}, {"quantity": "formation energy from the elements at 0 K, with the Fermi level in mid-gap, in eV", "methods_and_checks": ["The guest comes from its element at 0 K, and any atom that it replaces returns to its own, so no compound limits their chemical potentials. The Fermi level is in the middle of HSE06's gap, and each method has its own lowest charge there. The elements have r²SCAN's structures and magnetic orders in each method, but for weak moments and moves worth under 0.05 eV, and any change that r²SCAN found in a larger supercell is added in each. Unless it's noted otherwise, the r²SCAN and rev-vdW-DF2 values are VASP's, shifted by our DFT code's difference from it on single points in r²SCAN. The HSE06 value comes from the same code and supercells as its levels, with no dispersion forces. The rev-vdW-DF2 value comes from single points in VASP on r²SCAN's structures and spins, at each charge within 0.5 eV of the lowest in r²SCAN. HSE06's and rev-vdW-DF2's formation energies haven't been checked against measurements."], "members": [{"member": "Sc2O3 (Ia-3)", "note": "The charge in mid-gap is −1 in r²SCAN, −1 in HSE06, 0 in rev-vdW-DF2. HSE06's value rests on elemental Co and Sc, and a hybrid is poorly suited to a magnetic metal.", "r²SCAN": 6.9, "HSE06": 5.91, "rev-vdW-DF2": 7.21}, {"member": "ScAl7N8 (Cm)", "note": "The charge in mid-gap is 0 in r²SCAN, −1 in HSE06, 0 in rev-vdW-DF2. HSE06's value rests on elemental Co and Sc, and a hybrid is poorly suited to a magnetic metal.", "r²SCAN": 4.4, "HSE06": 3.47, "rev-vdW-DF2": 4.8}], "agreement": {"margin": 0.1, "all methods": {"on_each_member's_sign": {"agree": 2, "disagree": 0}, "on_each_pair's_order": {"agree": 1, "disagree": 0}}, "HSE06 against r²SCAN": {"on_each_member's_sign": {"agree": 2, "disagree": 0}, "on_each_pair's_order": {"agree": 1, "disagree": 0}, "mean_difference": -0.96, "mean_absolute_difference_as_percent_of_the_mean_size": 17.0, "mean_absolute_difference_in_changes_between_members_as_percent_of_their_mean_size": 2.4}, "rev-vdW-DF2 against r²SCAN": {"on_each_member's_sign": {"agree": 2, "disagree": 0}, "on_each_pair's_order": {"agree": 1, "disagree": 0}, "mean_difference": 0.355, "mean_absolute_difference_as_percent_of_the_mean_size": 6.3, "mean_absolute_difference_in_changes_between_members_as_percent_of_their_mean_size": 3.6}}}]}